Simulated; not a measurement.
{"what": "the Hf 4f and O 1s XPS lines at a defect", "defect": "a vacancy of O", "place": "4.2 Å from the electrode's outer plane at interface 2, in the amorphous HfO₂", "stack": "amorphous HfO₂ between TiN(001) electrodes with 5.2 more O per nm²", "series": ["XPS lines: A vacancy of O, in a stack of amorphous HfO₂ between TiN(001) electrodes with 5.2 more O per nm², by its depth"], "model": "The clean cell has 301 atoms and an area of 116 Å², with sides of 10.8 and 10.8 Å. It repeats the electrode and the oxide with no vacuum, so it's a shorted capacitor with two interfaces, whose outer planes of metal are 20.0 Å apart. The electrode is 5 atomic planes of rock-salt TiN(001). It has r²SCAN's lattice. The oxide has 6 O atoms beyond its formula for each interface. So thin a glass lies partly in layers along the electrodes. In r²SCAN this glass's bands lie about 0.3 eV higher in its middle than near its faces, which a charged defect feels. The learned potential PET-MAD melted the oxide and cooled it over 19 ps to its bulk's density, with springs that kept the electrode whole and the layers from mixing. r²SCAN took the lowest of 3 such stacks, tried 14 local disturbances on it (none of the last round lowered it by over 0.06 eV), and relaxed its atoms and period. It is one model, and a real interface has many structures. A barrier comes from a straight line through the oxide's inner potentials, extended towards the metal, though in a glass they can bend. ", "method": "XPS binding energies by ΔSCF in VASP 6.6.1, with plane waves to 420 eV and PAW potentials, in the meta-GGA r²SCAN, the meta-GGA LAK and the GGA PBEsol, each self-consistent. A binding energy is the total energy with one core electron taken from one atom, less the ground state's, with the atoms held. The valence electrons relax about the hole. The hole is spherical and has no spin, and the other core electrons are frozen, so there are no multiplets, spin–orbit splittings, satellites or widths. The structures were relaxed beforehand in our DFT code's r²SCAN. The runs have the one k-point (¼, ¼, 0), 0.2 eV of Gaussian smearing and no spin. The electron goes to the Fermi level, so the cell stays neutral. The hole's periodic images are removed by this study's own model of a Gaussian charge between grounded plates, with the oxide's calculated optical permittivity. The metal's electrons screen the hole, partly on its own atom, whose gain is counted in the bands within about 1 eV of the Fermi level. Holes are made only in the metal and within about 5.5 Å of it, since in so small a cell a further one and its images can pull the oxide's conduction band down to the Fermi level. The defect has the lowest form that a search found near its site, from starts that were built by rule or proposed by learned potentials. It's named as it was built, and its bonds show what it became. Only a few of the added and near atoms have a hole. Most near ones were picked for a bond to an added atom or for the largest change of their potential in our DFT code, so they aren't typical. The Fermi level sets its charge. Its own images are removed by that model too, with the static permittivity and a charge that is fitted to the far atoms' levels. The PAW files are Hf_sv_GW, N, O and Ti_sv. Where mixing didn't settle, a run went on by direct minimisation, and any error from FEXCP is that first try's.", "known_errors": "Against measurements, this study's HSE06 values (r²SCAN's at metals) were off on average by 0.32 eV (28.4%) in 55 shifts of atoms at interfaces or defects (with the right sign in 50 of the 51 of 0.3 eV or more), 0.33 eV (12.1%) in 16 shifts between layers (with the right sign in 16 of the 16 of 0.3 eV or more) and 0.42 eV (42% of a typical shift of 1 eV) in 38 lines counted from another element's or from a metal's Fermi level. Our marks are 25% with nine right signs in ten for each of the first two groups, and 0.5 eV for the third. By those, the first misses. Without GeO₂'s values, whose miss led us to change Ge's PAW file, the first group was 0.29 eV (26.6%) off, and the first misses. 49 more measured values have no calculated one. A measured peak's assignment to a bonding is itself often inferred, and some were measured on another shell, as Ga's and Ge's 3d. Of the shifts in the first two groups, O's 12 were 0.50 eV (32.1%) off. As a test of the frozen core, HSE06's shifts between gas molecules were set against all-electron ΔSCF in PySCF: Hf 4f was, on average over 3 shifts, 0.29 eV (21%) too large; O 1s was, on average over 15 shifts, 0.02 eV (1%) off. The oxide's binding energies include this model's interface dipole, and are probably too high: against 18 measurements, such stacks' barriers for electrons in our DFT code's HSE06 were 0.8 eV off on average (25%) with oxidised interfaces and 1.3 eV (42%) with stoichiometric ones, mostly too low. In r²SCAN, in two stacks on Ru, a 4 × 4 mesh of k-points lowered the metal's line by 0.12 to 0.13 eV, which can be most of a metal atom's shift, and six of the oxide's by up to 0.06 eV (6% of a shift of 1 eV). In four stacks, twice the area moved eight of the oxide's lines by −0.07 to +0.12 eV. It raised most those whose hole draws part of an electron into the oxide, as happens where the barrier is low. ", "notes": ["With the defect, the defect has rebonded, and left the site at which it was built; O217 lies 2.7 Å from its own site in the clean stack; O260 lies 2.6 Å from its own site in the clean stack; O260 has moved onto the site of O274; 11 bonds beyond the defect's own atoms have formed or broken, so the changes include a rearrangement of the stack.", "In r²SCAN this glass's bands lie about 0.3 eV higher in its middle than near its faces, which a charged defect feels. ", "No value is given where the hole and its periodic images pull an empty level of the oxide down to the Fermi level, and so draw electrons from the metal, which sudden photoemission need not do. That is so in LAK for Hf269 with the defect."], "conventions": "A shift is positive where the binding energy is higher, and counts from a layer's mean line in the clean stack: Hf 4f and O 1s from that of the amorphous HfO₂. A mean line is that of the layer's regular inner atoms, with their mean initial state and the mean screening of up to three of them. In the oxide they are those 3 to 5.5 Å from the metal, which screens them more than it would a thick film, and so unevenly that this zero is uncertain by a few tenths of an eV. A shift's initial-state part is that of the core's Kohn–Sham level in the ground state, and its final-state part is the rest, which comes from how the hole is screened. Each binding energy is calculated as a difference from the same line in a gas, and put on an absolute scale by the measured O 1s at 539.9 eV in H₂O (as given in Huang, J. Chem. Theory Comput., 20, 7990, 2024). A shift uses no measured value. Bader charges are our DFT code's, in r²SCAN, without the hole. Atoms keep their numbers in the clean stack. A depth counts from the plane that divides two layers, which an interface's own atoms can lie on either side of. Added atoms follow the last. A change is an atom's binding energy with the defect, less its own in the clean stack. Places in Å count from the defect's centre, with z across the layers.", "mean_lines_of_the_clean_stack": [{"line": "Hf 4f", "layer": "amorphous HfO₂", "inner_atoms": 15, "of_which_a_hole_counts_in_the_mean": 3, "shift_eV": "the zero", "Hf 4f binding energy from the Fermi level, less that of gaseous HfF₄ from the vacuum, eV": {"r²SCAN": -8.79, "LAK": -8.65, "PBEsol": -8.79}, "standard_deviation_of_their_initial_state_shifts_in_PBEsol_eV": 0.24, "part of the line that is screening by the other layers, in the continuum model, eV": -0.33}, {"line": "O 1s", "layer": "amorphous HfO₂", "inner_atoms": 31, "of_which_a_hole_counts_in_the_mean": 3, "shift_eV": "the zero", "O 1s binding energy from the Fermi level, eV": {"r²SCAN": 530.04, "LAK": 530.01, "PBEsol": 530.18}, "standard_deviation_of_their_initial_state_shifts_in_PBEsol_eV": 0.27, "part of the line that is screening by the other layers, in the continuum model, eV": -0.31}], "the_same_atoms_in_the_clean_stack": [{"atom": "Hf269", "place": "5.5 Å into the amorphous HfO₂ from the electrode's outer plane at interface 2", "bonds_angstrom": {"O259": 1.899, "O180": 2.057, "O241": 2.077, "O221": 2.162, "O260": 2.209, "O274": 2.549}, "bader_charge": 2.69, "Hf 4f shift, eV": {"r²SCAN": -0.11, "LAK": -0.12, "PBEsol": -0.1}, "parts_of_PBEsol's_shift_eV": {"initial_state": -0.23, "final_state": 0.13}, "Hf 4f binding energy from the Fermi level, less that of gaseous HfF₄ from the vacuum, eV": {"r²SCAN": -8.9, "LAK": -8.77, "PBEsol": -8.89}, "its_gain_of_electrons_with_the_hole_in_r²SCAN": 0.2}, {"atom": "O217", "place": "4.2 Å into the amorphous HfO₂ from the electrode's outer plane at interface 2", "bonds_angstrom": {"Hf141": 2.035, "Hf273": 2.061, "Hf200": 2.396, "Hf256": 2.684}, "bader_charge": -1.33, "O 1s shift, eV": {"r²SCAN": -0.51, "LAK": -0.52, "PBEsol": -0.47}, "parts_of_PBEsol's_shift_eV": {"initial_state": -0.32, "final_state": -0.15}, "O 1s binding energy from the Fermi level, eV": {"r²SCAN": 529.53, "LAK": 529.49, "PBEsol": 529.71}, "its_gain_of_electrons_with_the_hole_in_r²SCAN": 0.0}, {"atom": "O260", "place": "4.4 Å into the amorphous HfO₂ from the electrode's outer plane at interface 2", "bonds_angstrom": {"Hf256": 2.002, "Hf141": 2.138, "Hf269": 2.209}, "bond_angles_degrees": [95, 114, 148], "bader_charge": -1.32, "O 1s shift, eV": {"r²SCAN": 0.09, "LAK": 0.12, "PBEsol": 0.07}, "parts_of_PBEsol's_shift_eV": {"initial_state": 0.14, "final_state": -0.07}, "O 1s binding energy from the Fermi level, eV": {"r²SCAN": 530.12, "LAK": 530.13, "PBEsol": 530.25}, "its_gain_of_electrons_with_the_hole_in_r²SCAN": 0.0}], "with_the_defect": [{"place": "4.2 Å into the amorphous HfO₂ from the electrode's outer plane at interface 2", "new_bonds_angstrom": {"Hf141–O289": 2.16, "O152–Hf256": 2.53, "Hf168–O259": 2.39, "Hf171–O260": 2.08, "O183–Hf273": 2.32, "Hf195–O249": 2.57, "O217–Hf269": 2.23, "O260–Hf279": 2.11}, "broken_bonds_angstrom": {"Hf137–O247": 3.0, "Hf141–O260": 4.57, "O152–Hf218": 3.15, "Hf161–O289": 2.84, "Hf168–O289": 4.31, "Hf200–O217": 4.96, "O217–Hf273": 4.2}, "atoms_with_a_hole": [{"atom": "Hf269", "which": "2.6 Å from the defect's centre", "place": "5.5 Å into the amorphous HfO₂ from the electrode's outer plane at interface 2", "bonds_angstrom": {"O259": 1.956, "O180": 2.034, "O241": 2.05, "O221": 2.138, "O217": 2.227, "O260": 2.537}, "bader_charge": 2.71, "Hf 4f shift, eV": {"r²SCAN": 0.19, "PBEsol": 0.19}, "parts_of_PBEsol's_shift_eV": {"initial_state": 0.21, "final_state": -0.02}, "Hf 4f binding energy from the Fermi level, less that of gaseous HfF₄ from the vacuum, eV": {"r²SCAN": -8.59, "PBEsol": -8.6}, "its_gain_of_electrons_with_the_hole_in_r²SCAN": 0.31, "change_eV": {"r²SCAN": 0.31, "PBEsol": 0.29}, "parts_of_PBEsol's_change_eV": {"initial_state": 0.44, "final_state": -0.15}}, {"atom": "O217", "which": "2.6 Å from the defect's centre", "place": "4.5 Å into the amorphous HfO₂ from the electrode's outer plane at interface 2", "bonds_angstrom": {"Hf256": 2.03, "Hf141": 2.16, "Hf269": 2.227}, "bond_angles_degrees": [100, 110, 145], "bader_charge": -1.34, "O 1s shift, eV": {"r²SCAN": 0.49, "LAK": 0.54, "PBEsol": 0.42}, "parts_of_PBEsol's_shift_eV": {"initial_state": 0.54, "final_state": -0.12}, "O 1s binding energy from the Fermi level, eV": {"r²SCAN": 530.53, "LAK": 530.56, "PBEsol": 530.6}, "its_gain_of_electrons_with_the_hole_in_r²SCAN": 0.0, "change_eV": {"r²SCAN": 1.0, "LAK": 1.07, "PBEsol": 0.89}, "parts_of_PBEsol's_change_eV": {"initial_state": 0.86, "final_state": 0.03}}, {"atom": "O260", "which": "0.2 Å from the defect's centre", "place": "4.2 Å into the amorphous HfO₂ from the electrode's outer plane at interface 2", "bonds_angstrom": {"Hf256": 2.026, "Hf171": 2.081, "Hf279": 2.114, "Hf269": 2.537}, "bader_charge": -1.35, "O 1s shift, eV": {"r²SCAN": 0.39, "LAK": 0.37, "PBEsol": 0.37}, "parts_of_PBEsol's_shift_eV": {"initial_state": 0.33, "final_state": 0.04}, "O 1s binding energy from the Fermi level, eV": {"r²SCAN": 530.43, "LAK": 530.38, "PBEsol": 530.55}, "its_gain_of_electrons_with_the_hole_in_r²SCAN": 0.0, "change_eV": {"r²SCAN": 0.31, "LAK": 0.25, "PBEsol": 0.3}, "parts_of_PBEsol's_change_eV": {"initial_state": 0.19, "final_state": 0.11}}], "near_atoms_angstrom": {"O260": [0.02, 0.21, -0.01], "Hf256": [0.81, -1.57, 0.55], "Hf279": [-1.9, 0.31, -0.89], "Hf171": [-0.22, 1.35, 1.71], "O152": [-0.54, -1.56, -1.58], "O222": [0.14, -0.69, 2.3], "O180": [1.11, 2.36, 0.15], "O217": [2.48, -0.77, -0.28], "Hf269": [2.01, 1.19, -1.24], "O299": [-1.49, 2.23, 0.22], "O156": [-2.61, -1.15, 0.43], "O237": [-1.01, 1.46, -2.27], "O232": [-2.21, 0.77, 2.31], "O163": [1.82, 1.78, 2.36], "O175": [0.47, -3.46, -0.1], "O241": [1.74, 0.22, -3.03], "O298": [2.25, -2.11, 1.91]}, "PBEsol's initial-state changes of the near atoms' lines, with no hole, eV": {"O260 1s": 0.19, "Hf256 4f": 0.2, "Hf279 4f": 0.29, "Hf171 4f": 0.12, "O152 1s": 0.23, "O222 1s": 0.07, "O180 1s": 0.09, "O217 1s": 0.86, "Hf269 4f": 0.44, "O299 1s": 0.29, "O156 1s": 0.26, "O237 1s": 0.18, "O232 1s": 0.09, "O163 1s": 0.09, "O175 1s": 0.14, "O241 1s": 0.11, "O298 1s": 0.13}}], "agreement_of_the_functionals_on_the_changes": {"margin": 0.1, "all methods": {"on_each_atom's_sign": {"agree": 3, "disagree": 0}, "on_each_pair's_order": {"agree": 2, "disagree": 0, "too_close_to_tell": 1}}, "PBEsol against r²SCAN": {"on_each_atom's_sign": {"agree": 3, "disagree": 0}, "on_each_pair's_order": {"agree": 2, "disagree": 0, "too_close_to_tell": 1}, "mean_difference": -0.0467, "mean_absolute_difference_as_percent_of_the_mean_size": 8.6, "mean_absolute_difference_in_changes_between_atoms_as_percent_of_their_mean_size": 14.5}, "LAK against r²SCAN": {"on_each_atom's_sign": {"agree": 2, "disagree": 0}, "on_each_pair's_order": {"agree": 1, "disagree": 0}, "mean_difference": 0.005, "mean_absolute_difference_as_percent_of_the_mean_size": 9.9, "mean_absolute_difference_in_changes_between_atoms_as_percent_of_their_mean_size": 18.8}}, "median minutes for one hole on 32 CPUs, with each functional starting from the last one's orbitals": {"PBEsol": 15.3, "r²SCAN": 9.7, "LAK": 8.9}, "run_times": ["single points of the ground state in VASP, in PBEsol, then r²SCAN, then LAK, 2 runs (300 to 301 atoms): 3,814 to 3,897 s each on 32 vCPUs (AMD EPYC).", "single points with a core hole in VASP, in PBEsol, then r²SCAN, then LAK, 12 runs (300 to 301 atoms): 1,370 to 6,254 s each on 32 vCPUs (AMD EPYC, Intel Xeon)."]}